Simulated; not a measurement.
{"subject": "Diffusion of one C adatom on Au(100)", "series": ["Adatoms on Au(100), in which the adatom changes", "C adatoms on metals' fcc (100) faces, in which the substrate's metal changes"], "substrate": "The cell has Au₈₀ and one adatom, in 11.60 × 11.60 Å at 90°, and is 23.7 Å high. It was cut from the fcc crystal (a = 4.101 Å in r²SCAN+rVV10), with close-packed rows along x, and its lowest 32 atoms are held. The clean slab was relaxed in each semilocal method, also from one random shake, which found nothing lower by over 0.02 eV. No other reconstruction was tried, whatever the real face does.", "method": {"r²SCAN+rVV10": "Plane-wave PAW in the DFT code, with a cutoff of 450 eV (the middle of a smooth one), 3 × 3 k-points centred on Γ, Gaussian smearing of 0.15 eV extrapolated to zero, and a dipole correction. Sites and saddles were run without spin, unless a test of each found a lower magnetic state. Each site and saddle is converged to 0.03 eV/Å on DFT's own forces, and each saddle's DFT curvature along its path is negative or nearly zero, unless a doubt says otherwise. Forces had an SCF tolerance of 1e-6 eV an atom, which is looser than the default. Each energy had the default, and the program's search for lower electronic states.", "PBEsol": "Converged in the same way at its own lattice constant (-0.4%), with a cutoff of 420 eV. Its points began at r²SCAN+rVV10's, and it had no search of its own for other sites or paths.", "RPBE": "Converged in the same way at its own lattice constant (+2.4%), with a cutoff of 420 eV. Its points began at r²SCAN+rVV10's, and it had no search of its own for other sites or paths.", "search": "The learned potential PET-MAD-S v1.6.0, corrected to this case's 15 r²SCAN+rVV10 points, proposed the structures. From 5 unlike places it found 3 sites and traced 3 paths between sites. Exchange with the surface's atoms isn't covered. Every energy here is DFT's, but which sites a saddle joins, and the stability of each point in other directions, rest on that corrected potential.", "left_out": "The energies have no zero-point or thermal part, and no spin–orbit coupling. The cell is neutral, and the surface has no defects but those named."}, "known_errors": ["Against 87 measured barriers on flat faces, mostly of metals, r²SCAN+rVV10's median error is 26% (0.08 eV), more often too high than too low, which misses our mark of 20%. Between cases that share an adatom or a substrate and differ by over 0.1 eV, it has the right order in 169 of 186 pairs, with a mean error of 47% of the mean difference. The measurements have errors too, and those of different laboratories sometimes differ severalfold. On the 67 that all three have, the median errors are 25% in r²SCAN+rVV10, 26% in PBEsol and 19% in RPBE.", "Against 26 measured adsorption energies of metal atoms, nearly all on metals, r²SCAN+rVV10's median error is 26% (0.53 eV; always guessing the measured median gives 15%), and it binds too strongly in 21. That misses our mark of 10%.", "A harder search from other starts, begun on another potential, was made for 24 random cases of this sort. It changed none of 31 barriers by over 0.03 eV, and 2 more had a value in only one of the searches. Rearranged structures are only met by chance, and it met one over 0.1 eV below the usual search's lowest in 1 of those cases. In one its lowest site was 1.6 eV (20%) higher.", "In 15 random cases on flat metals, two more layers with a finer k-mesh and more vacuum changed barriers by a mean of 0.01 eV (2% of their mean size) and at most 0.03 eV, and adsorption energies by a mean of 0.04 eV (1% or less of their mean size) and at most 0.14 eV. In 1 case the larger cell gave no barrier. In one more the two cells' lowest sites were unlike structures, 2.8 eV apart.", "In 11 random cases on flat metals, a wider cell changed barriers by a mean of 0.01 eV (3% of their mean size) and at most 0.07 eV, and adsorption energies by a mean of 0.04 eV (1% of their mean size) and at most 0.11 eV. In one more the two cells' lowest sites were unlike structures, 1.1 eV apart."], "meanings": "An adsorption energy is from the clean slab and the free atom, and is negative where the atom binds. A barrier for hopping is the highest saddle on the lowest route that was found from the adatom's lowest site to a copy of it, less that site's energy. A structure counts as rearranged, and not as a site, if an atom of the slab has left its place, or if the adatom lies over 2 Å below where it would touch the slab from above (by covalent radii).", "energies_eV": {"barrier for hopping, in the easiest direction": {"r²SCAN+rVV10": 0.607, "PBEsol": 0.698, "RPBE": 0.45}, "adsorption energy": {"r²SCAN+rVV10": -4.521, "PBEsol": -5.427, "RPBE": -4.204}}, "agreement_between_methods": ["The barrier for hopping spans 0.248 eV among these 3 methods, or 42% of their mean size.", "The adsorption energy spans 1.223 eV among these 3 methods, or 26% of their mean size.", "They agree on the sign of each energy that more than one of them gives."], "rates_per_second": {"about": "At 25, 100, 250 and 400 °C, for crossing one copy of that saddle from the site that its barrier counts from, by transition-state theory with no tunnelling or recrossing. Every method takes r²SCAN+rVV10's prefactors, which treat the adatom alone, on a held slab, as a quantum harmonic oscillator. The prefactors haven't been checked against measurements, and an error of 0.1 eV in a barrier changes a rate 49-fold at 25 °C and 5.6-fold at 400 °C.", "hopping, in the easiest direction": {"prefactor": "3.5e12, 3.7e12, 4.0e12, 4.1e12 (from vibrations of 7.9, 12.6 and 12.6 THz at the site, and 15.0 and 19.6 THz across the saddle)", "r²SCAN+rVV10": "1.9e2, 2.4e4, 5.7e6, 1.2e8", "PBEsol": "5.5e0, 1.4e3, 7.5e5, 2.4e7", "RPBE": "8.6e4, 3.1e6, 1.8e8, 1.8e9", "fastest_over_slowest": "1.6e4, 2.2e3, 2.4e2, 72"}}, "routes_in_r²SCAN+rVV10": {"barrier for hopping, in the easiest direction": "Routes of this height span the whole plane. On the corrected potential one of them has 2 moves, of 1.6 and 1.6 Å, and advances by (0.0, -2.9) Å."}, "sites_and_saddles_in_r²SCAN+rVV10": {"lowest site": {"place": "a fourfold hollow", "nearest_neighbours_A": "4 Au at 2.14, 1 Au at 2.22", "height_over_the_clean_slab's_outermost_atom_A": 0.16, "most_displaced_atom_of_the_slab": "Au, by 0.14 Å", "adatom's_Bader_charge_e": -0.46, "adatom's_Hirshfeld_moment_muB": 0.0, "change_in_the_work_function_eV": 0.06, "atoms_around_the_adatom_A": "C 0.00 0.00 0.00; Au -1.51 -1.51 -0.05; Au 1.51 1.51 -0.05; Au 1.51 -1.51 -0.05; Au -1.51 1.51 -0.05; Au 0.00 0.00 -2.22; Au 2.90 0.00 -2.19; Au 0.00 -2.90 -2.19; Au 0.00 2.90 -2.19; Au -2.90 0.00 -2.19"}, "saddle of the hop": {"energy_over_the_lowest_site_eV": 0.607, "place": "0.5 Å from a bridge", "nearest_neighbours_A": "2 Au at 1.98, 1 Au at 2.07", "height_over_the_clean_slab's_outermost_atom_A": -0.22, "most_displaced_atom_of_the_slab": "Au, by 0.49 Å", "adatom's_Bader_charge_e": -0.36, "adatom's_Hirshfeld_moment_muB": 0.0, "change_in_the_work_function_eV": 0.04, "adatom's_rough_share_of_the_motion_along_the_path": 0.87, "atoms_around_the_adatom_A": "C 0.00 0.00 0.00; Au 1.79 0.67 0.51; Au -1.80 0.64 0.51; Au -0.01 -0.98 -1.82; Au -0.01 1.92 -1.72; Au 1.47 -2.43 0.23; Au -1.50 -2.45 0.23; Au 2.90 -0.92 -1.80; Au -2.93 -0.93 -1.80; Au -1.49 3.48 0.23; Au 1.46 3.49 0.23; Au 2.89 1.97 -1.81; Au -2.91 1.96 -1.80; Au 1.44 0.52 -3.85; Au -1.46 0.52 -3.85"}, "other site 1": {"energy_over_the_lowest_site_eV": 0.438, "place": "a bridge", "nearest_neighbours_A": "2 Au at 1.98, 2 Au at 2.10", "height_over_the_clean_slab's_outermost_atom_A": -0.51, "most_displaced_atom_of_the_slab": "Au, by 0.47 Å", "adatom's_Bader_charge_e": -0.33, "adatom's_Hirshfeld_moment_muB": 0.0, "change_in_the_work_function_eV": 0.02, "atoms_around_the_adatom_A": "C 0.00 0.00 0.00; Au 1.81 0.00 0.82; Au -1.81 0.00 0.82; Au 0.00 1.49 -1.48; Au 0.00 -1.49 -1.48; Au 1.51 -2.97 0.51; Au -1.51 -2.97 0.51; Au 1.51 2.97 0.51; Au -1.51 2.97 0.51; Au 2.92 1.45 -1.51; Au 2.92 -1.45 -1.51; Au -2.92 1.45 -1.51; Au -2.92 -1.45 -1.52; Au -1.45 0.00 -3.56; Au 1.45 0.00 -3.56"}}, "clean_surface": {"work_function_eV": {"r²SCAN+rVV10": 5.12, "PBEsol": 5.16, "RPBE": 4.89}, "top_layer's_d_band_centre_from_the_Fermi_level_eV": {"r²SCAN+rVV10": {"Au": -3.55}}}, "free_atom": {"moment_muB": {"r²SCAN+rVV10": 2.0, "PBEsol": 2.0, "RPBE": 2.0}}, "run_times": ["r²SCAN+rVV10 relaxation of a bulk metal in the DFT code (1 atoms): 8 s on 8 vCPUs (AMD EPYC).", "r²SCAN+rVV10 relaxation of a clean slab (80 atoms): 464 s on 16 vCPUs (AMD EPYC).", "search for sites and paths on the learned potential PET-MAD-S v1.6.0 (81 atoms): 151 s on 8 vCPUs (AMD EPYC).", "r²SCAN+rVV10 single points that steer the search in the DFT code (81 atoms): 21 s on one H100.", "search for sites and paths on the learned potential PET-MAD-S v1.6.0, corrected to the DFT points so far, 3 runs (81 atoms): 163 to 338 s each on 8 vCPUs (AMD EPYC, Intel Xeon).", "r²SCAN+rVV10 points that settle a minimum, and its search for lower states, in the DFT code, 2 runs (81 atoms): 44 to 46 s each on one H100.", "r²SCAN+rVV10 points that settle a saddle, and its search for lower states, in the DFT code, 2 runs (81 atoms): 60 to 68 s each on one H100.", "r²SCAN+rVV10 single point of a clean slab, with the search for lower states, in the DFT code (80 atoms): 709 s on 16 vCPUs (Intel Xeon).", "r²SCAN+rVV10 states of a free atom in the DFT code (1 atoms): 32 s on 8 vCPUs (AMD EPYC).", "r²SCAN+rVV10 single points for the adatom's vibrations in the DFT code, 2 runs (81 atoms): 24 to 25 s each on one H100.", "PBEsol relaxation of a bulk metal in the DFT code (1 atoms): 7 s on 8 vCPUs (AMD EPYC).", "PBEsol relaxation of a clean slab, 2 runs (80 atoms): 29 to 380 s each on 16 vCPUs (AMD EPYC, Intel Xeon).", "PBEsol single point of a clean slab, with the search for lower states, in the DFT code (80 atoms): 315 s on 16 vCPUs (Intel Xeon).", "PBEsol states of a free atom in the DFT code (1 atoms): 39 s on 8 vCPUs (AMD EPYC).", "PBEsol points that settle a minimum, and its search for lower states, in the DFT code (81 atoms): 30 s on one H100.", "PBEsol points that settle a saddle, and its search for lower states, in the DFT code (81 atoms): 50 s on one H100.", "RPBE relaxation of a bulk metal in the DFT code (1 atoms): 7 s on 8 vCPUs (AMD EPYC).", "RPBE relaxation of a clean slab, 2 runs (80 atoms): 28 to 1,158 s each on 16 vCPUs (AMD EPYC, Intel Xeon).", "RPBE single point of a clean slab, with the search for lower states, in the DFT code (80 atoms): 595 s on 16 vCPUs (Intel Xeon).", "RPBE states of a free atom in the DFT code (1 atoms): 84 s on 8 vCPUs (AMD EPYC 9755).", "RPBE points that settle a minimum, and its search for lower states, in the DFT code (81 atoms): 31 s on one H100.", "RPBE points that settle a saddle, and its search for lower states, in the DFT code (81 atoms): 39 s on one H100."]}